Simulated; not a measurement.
{"title": "Selective deposition: a molecule's loss from a full layer of Hacac [acetylacetone (enol)] on Cu₂O(100) with 5.6 bridging OH per nm² (a model of copper's native oxide), by heat", "notation": "A star marks what is bound to the surface. Where an atom or a bond is called the face's, it may be the layer's.", "scope": "Only a few sorts of loss were searched, and “the by-product” is whatever leaves the layer. The molecule's going back as it came isn't among them. A step that takes a proton of the face's was tried only for a molecule with one nearby. No other isomer of what leaves was searched.", "series": [{"series": "Selective deposition: a molecule's loss from a layer of Hacac [acetylacetone (enol)] on each surface, by heat", "what_changes": "the surface"}, {"series": "Selective deposition: a molecule's loss from a layer of each inhibitor on Cu₂O(100) with 5.6 bridging OH per nm² (a model of copper's native oxide), by heat", "what_changes": "the inhibitor"}], "method": {"slab": "The slab was cut from the bulk crystal, with 4 planes of Cu, and an H on each outer O of both sides, so that every Cu is Cu(I) with two bonds. The whole slab was relaxed, and its lower half then held. Three anneals of 1.5 ps from 550 K in r²SCAN+rVV10 found no lower form. It carries a layer of C₅H₇O₂ from Hacac, held by O–Cu bonds, in place of some of the face's OH (Hacac + OH* → C₅H₇O₂* + H₂O), with 4 in the cell, or 2.8 per nm². Learned potentials proposed that packing, and it's full by our own criterion. For each sort of loss up to three molecules were tried, from the half that the potential finds better held (or the nearest pairs, for a disulfide), and the easiest is given. A weaker one may go sooner, and the last ones later. For this record DFT relaxed all but the 56 held atoms of the slab's 168 (Cu₆₄C₂₀H₄₀O₄₄), in a periodic cell of 11.96 by 11.96 Å at 90° (1.43 nm²) that is 30 Å high.", "dft": "Plane-wave PAW DFT, with a cutoff of 540 eV (around which the plane waves fade out), the Γ point alone, Gaussian smearing of 0.01 eV and a dipole correction. Each gas is one molecule in a box, at the same cutoff. Structures were converged on r²SCAN+rVV10's own forces, to 0.03 eV/Å unless a doubt says otherwise, by our optimiser, in which a learned potential only chooses the next point. Each energy is then a single point with a search for lower electronic states, magnetic ones included. The values in HSE06-D3(BJ), optB88-vdW and rev-vdW-DF2 are such single points on r²SCAN+rVV10's structures, and not those methods' own minima or saddles. ωB97M-V was run only where r²SCAN+rVV10 gives the slab a gap of over 1.2 eV in all the states concerned.", "search_for_reactions": "The sorts of reaction were chosen by rule, from the molecule's groups and the face's sites. Each was searched with the potential PET-MAD (PET-MAD-S 1.6, learned from r²SCAN without spin), with D3(BJ) added, from many conformers at a few sites of each kind, by climbing from half-made bonds and by driving them. DFT followed the likeliest paths of the likeliest sorts, going by their tops and by how firmly their products are held. A product is its own path's, and a lower one may lie at another site. A saddle has a negative curvature in DFT, and was followed down on both sides. No barrier was searched for between the layer and a path's own start. A lower path, or another reaction altogether, may exist.", "warnings": "The optimiser's points go through the program's interface for dynamics, which can warn of a trajectory's energy whenever the search jumps to an unrelated structure. A real change of electronic state at a given structure shows against its single point, and is then listed as a doubt.", "states": "All of these are r²SCAN+rVV10's, unless a key names another method. An atom's number is its place in the cell, and a bonded neighbour is any atom within about 1.3 times the sum of the covalent radii, which at a saddle can be a mere contact. Energies count from the surface before the step, with any arriving gas far away. An imaginary wavenumber is from DFT's curvature along a direction that the optimiser's model gave, so its size is a lower limit. Atoms' moments are Hirshfeld's. A slab's gap and edges are those of the whole thin slab at its k-points, surface states and underside included, so they aren't the material's own. Where a molecule has no bound empty level, its LUMO is a state of its box. The dipole is the whole cell's, and is positive where its positive end is on top. Lists of vibrations hold the other atoms still, and so can give a smaller imaginary one. Positions are those of the molecule and the atoms that hold it, with the vacuum along +z."}, "known_errors": ["This method's transition states missed our check against measurements: r²SCAN+rVV10 put 18 of 19, mostly of small molecules on silicon and metals, lower against the gas than experiments do, and was off by 0.38 eV on average (76% of their mean size, or 3.7 decades in a rate at 250 °C), and rev-vdW-DF2 by 0.30 eV (59%). A second check judged r²SCAN+rVV10's mean errors by pass marks that we fixed beforehand. Its measurements are mostly of small molecules, and its desorptions mostly of weakly bound ones, near 200 K. The 55 free-energy barriers to desorption from metals were 22% off, mostly too high, which passes, but is no better than guessing one value for all (rev-vdW-DF2 was 30% off, mostly too low, and misses). Without Au and Ag r²SCAN+rVV10's error is 32%, which would miss. The 31 on bare oxides and graphite were 18% off, which passes (rev-vdW-DF2 was 29% off, and misses). The 20 prefactors of desorption were 1.5 decades off, mostly too high, which only just passes, but is no better than guessing one value for all. The 16 free-energy barriers to a first reaction on metals were 26% off, mostly too low, which misses (rev-vdW-DF2 was 26% off, mostly too low, and misses). The 14 free-energy barriers to a layer's decomposition on metals were 51% off, mostly too high, which misses, and is no better than guessing one value for all (rev-vdW-DF2 was 50% off, and misses). The worst was four times too high, in a perfect layer that left its fragments no free site, and 3 more layers gave no value. The 10 chances that a precursor reacts at a collision were 4.2 decades off, too high in 8, which misses, and is no better than guessing one value for all (rev-vdW-DF2 was 4.0 decades off, too high in 8, and misses). About half of those references are our estimates from the dose that saturates a face, whereas the calculation is for its best site. The 12 chances that H₂ or CH₄ reacts at a collision with a metal were 1.6 decades off, too high in 12, which passes (rev-vdW-DF2 was 1.0 decades off, too high in 10, and passes). The 43 full layers' densities were 27% off, which misses. On metals the outcome was right for 42 of 43 molecules that react on heating, and 18 of 27 that leave whole, which misses. Another 5 of its slowest cases hadn't ended. No rate was checked for a precursor of Mo, Ru or Hf, on a native oxide, or for any precursor on a layer.", "Outside the rates, energies are electronic ones, extrapolated to no smearing, with no zero-point, thermal or entropy terms and no spin–orbit coupling. They hold for this slab and coverage, and the slab's size wasn't varied for this case.", "The layer is one small, perfect patch, and its neighbours' rearranging adds noise to every energy. A molecule beside a gap, a step or an earlier loss may go much sooner. One that has made further bonds to the face or to its neighbours, which this layer leaves out, may go much later.", "These are calculated steps on ideal slabs, and no forecast of whether or where a film grows, even where the methods agree. A rule that we built on such steps called 22 of 50 published cases of selective deposition rightly (44%), where always saying “no selectivity” gets 25."], "doubts": ["A real native oxide is disordered, can have Cu(II) at its top, and has the metal beneath it. This slab has none of those, and no Cu that lacks a bond."], "reactions": [{"sort": "leaving with a proton of the face's", "equation": "C₅H₇O₂* + H* → Hacac", "reacting_bonds": {"where_the_path's_search_began": "with the proton of an OH bonded to two Cu, for the second molecule that was tried", "bonds_to_form": ["H110–O143"], "bonds_to_break": ["O98–H110"], "bonds_free_to_break_or_stay": ["O143–Cu87", "O147–Cu87", "O147–Cu95"]}, "outcome": "One saddle was found on the path.", "doubts": ["Some of these results are doubtful; see the notes after them."], "values": [{"quantity": "energy of the highest saddle, from the surface before it", "eV": {"r²SCAN+rVV10": 1.87, "HSE06-D3(BJ)": 2.37, "optB88-vdW": 1.86, "rev-vdW-DF2": 1.81}, "agreement": "The slab's 4 methods with dispersion agree on the sign, and span 0.56 eV, or 30% of r²SCAN+rVV10's value."}, {"quantity": "reaction energy with all the products on the surface, from the surface before it", "eV": {"r²SCAN+rVV10": 1.74, "HSE06-D3(BJ)": 2.22, "optB88-vdW": 1.74, "rev-vdW-DF2": 1.7}, "agreement": "The slab's 4 methods with dispersion agree on the sign, and span 0.52 eV, or 30% of r²SCAN+rVV10's value."}, {"quantity": "reaction energy with the by-product in the gas, from the surface before it", "eV": {"r²SCAN+rVV10": 3.04, "HSE06-D3(BJ)": 3.79, "optB88-vdW": 3.06, "rev-vdW-DF2": 2.72}, "agreement": "The slab's 4 methods with dispersion agree on the sign, and span 1.07 eV, or 35% of r²SCAN+rVV10's value."}, {"quantity": "desorption energy of the by-product, which includes the surface's relaxation afterwards, with no barrier searched for", "eV": {"r²SCAN+rVV10": 1.3, "HSE06-D3(BJ)": 1.57, "optB88-vdW": 1.33, "rev-vdW-DF2": 1.01}, "agreement": "The slab's 4 methods with dispersion agree on the sign, and span 0.56 eV, or 43% of r²SCAN+rVV10's value."}], "notes": ["In HSE06-D3(BJ) the atoms' moments differ much from r²SCAN+rVV10's in the surface after the step."], "states": [{"state": "the path's start", "is": "a minimum", "energy_eV": 0.0, "lengths_Å": {"H110–O143": 1.8, "O98–H110": 0.98, "O143–Cu87": 2.21, "O147–Cu87": 1.9, "O147–Cu95": 1.87}}, {"state": "the saddle", "is": "a saddle", "energy_eV": 1.87, "lengths_Å": {"H110–O143": 0.98, "O98–H110": 2.68, "O143–Cu87": 3.14, "O147–Cu87": 2.07, "O147–Cu95": 1.94}, "angles_deg": {"O98–H110–O143": 99, "Cu87–O143–H110": 5}, "imaginary_wavenumber_per_cm": 87, "bonded_neighbours_Å": {"Cu87": "O80 1.93, O147 2.07, Cu92 2.43, Cu71 2.45, Cu60 2.56, Cu95 2.57, Cu63 2.76", "Cu95": "O78 1.86, O147 1.94, Cu87 2.57, Cu63 2.58, Cu71 2.78, Cu86 2.81", "O98": "Cu92 1.76, Cu84 1.78", "H110": "O143 0.98", "O143": "H110 0.98, C142 1.31", "O147": "C145 1.28, Cu95 1.94, Cu87 2.07"}, "bader_charges_e": {"Cu87": 0.46, "Cu95": 0.58, "O98": -1.08, "H110": 0.61, "O143": -1.17, "O147": -1.23}, "gap_eV": {"r²SCAN+rVV10": 0.53, "HSE06-D3(BJ)": 1.34}, "dipole_e_Å": 1.06, "other_bonds_since_the_reactants": "Cu87–Cu92 formed"}, {"state": "the path's end", "is": "a minimum", "energy_eV": 1.74, "lengths_Å": {"H110–O143": 0.98, "O98–H110": 3.64, "O143–Cu87": 2.91, "O147–Cu87": 2.07, "O147–Cu95": 1.94}, "bonded_neighbours_Å": {"Cu87": "O80 1.92, O147 2.07, Cu71 2.45, Cu92 2.49, Cu95 2.59, Cu60 2.62, Cu63 2.78", "Cu95": "O78 1.86, O147 1.94, Cu63 2.57, Cu87 2.59, Cu86 2.74, Cu71 2.78", "O98": "Cu92 1.77, Cu84 1.78", "H110": "O143 0.98", "O143": "H110 0.98, C142 1.32", "O147": "C145 1.30, Cu95 1.94, Cu87 2.07"}, "bader_charges_e": {"Cu87": 0.49, "Cu95": 0.58, "O98": -1.09, "H110": 0.61, "O143": -1.17, "O147": -1.23}, "gap_eV": {"r²SCAN+rVV10": 0.62, "HSE06-D3(BJ)": 1.44}, "dipole_e_Å": 0.98, "other_bonds_since_the_reactants": "Cu87–Cu92 formed"}, {"state": "the surface after the step", "is": "a minimum", "bonded_neighbours_Å": {"Cu87": "O80 1.91, Cu95 2.37, Cu92 2.43, Cu71 2.49, Cu63 2.54, Cu60 2.71", "Cu95": "O78 1.91, Cu87 2.37, Cu71 2.46, Cu63 2.52, Cu82 2.65, Cu58 2.73", "O98": "Cu92 1.76, Cu84 1.77"}, "bader_charges_e": {"Cu87": 0.29, "Cu95": 0.28, "O98": -1.05}, "gap_eV": {"r²SCAN+rVV10": 0.17, "HSE06-D3(BJ)": 1.0}, "band_edges_from_the_vacuum_eV": {"r²SCAN+rVV10": {"highest_filled": -3.47, "lowest_empty": -3.3}, "HSE06-D3(BJ)": {"highest_filled": -4.11, "lowest_empty": -3.11}}, "dipole_e_Å": 0.5, "other_bonds_since_the_reactants": "Cu87–Cu92 and Cu87–Cu95 formed"}, {"state": "the leaving gas", "is": "a molecule of C₅H₈O₂", "lengths_Å": {"H110–O143": 1.04}, "bonded_neighbours_Å": {"H110": "O143 1.04", "O143": "H110 1.04, C142 1.31", "O147": "C145 1.25"}, "bader_charges_e": {"H110": 0.65, "O143": -1.2, "O147": -1.2}, "homo_lumo_gap_eV": {"r²SCAN+rVV10": 4.03, "HSE06-D3(BJ)": 4.89}}], "vibrations_at_its_top": {"method": "r²SCAN+rVV10, harmonic, with imaginary wavenumbers written as negative", "moving_atoms": "C5H8O3", "zero_point_energy_less_the_reactants_eV": -0.03, "wavenumbers_per_cm": [3430, 3192, 3144, 3122, 3084, 3035, 3021, 2971, 1594, 1520, 1473, 1461, 1455, 1442, 1412, 1385, 1374, 1347, 1221, 1141, 1044, 1034, 1030, 1019, 955, 924, 807, 651, 646, 623, 538, 525, 500, 448, 428, 374, 237, 215, 197, 173, 139, 134, 128, 119, 87, 56, 52, -99]}, "positions_Å": {"the saddle": "Cu60 7.69 3.09 11.87; Cu63 10.35 0.07 11.83; Cu71 7.37 -0.13 11.88; O78 8.93 -2.83 12.93; O80 9.13 3.08 13.08; Cu84 6.19 4.23 13.83; Cu86 11.94 -1.50 13.82; Cu87 8.52 1.30 13.50; Cu92 6.12 1.38 13.86; Cu95 9.15 -1.18 13.75; O98 6.40 2.80 14.87; H110 9.01 2.39 15.30; C141 8.68 3.13 18.38; C142 8.88 2.24 17.22; O143 9.11 2.92 16.12; C144 8.84 0.86 17.33; C145 9.07 -0.10 16.33; C146 9.17 -1.55 16.68; O147 9.25 0.21 15.10; H148 9.53 3.81 18.46; H149 8.56 2.58 19.31; H150 7.80 3.75 18.20; H151 8.67 0.48 18.33; H152 9.02 -1.74 17.74; H153 8.42 -2.11 16.11; H154 10.15 -1.93 16.36", "the surface after the step": "Cu58 7.48 -3.04 11.98; Cu60 7.59 3.05 11.87; Cu63 10.27 -0.03 11.94; Cu71 7.36 -0.03 11.82; O78 8.96 -2.99 13.08; O80 9.08 3.01 12.99; Cu82 6.11 -1.62 13.92; Cu84 6.29 4.23 13.88; Cu87 8.71 1.21 13.51; Cu92 6.32 1.39 13.87; Cu95 8.69 -1.16 13.55; O98 6.51 2.80 14.90"}, "notes_on_the_results": {"doubts": ["At the saddle none of the step's own bonds is clearly forming or breaking: each is either well beyond a bond's length or little changed by the unstable mode, in which H110 moves most. So it's either a very loose saddle or that of another motion on the way, such as a group's turning. Values that rest on it are this path's, and a better path may lie lower."]}}], "rates": {"about": "Rates are by transition-state theory, from each named method's energies on r²SCAN+rVV10's structures, with a value for each temperature. The spread is the range of the methods' logarithms. rev-vdW-DF2 and optB88-vdW are close kin, so their agreement shows little. Gases are ideal, with their translation, rigid rotation, symmetry number and spin. Calculated vibrations are r²SCAN+rVV10's harmonic ones, of the whole molecule and of the surface's light atoms that it engages. A small imaginary one counts as real, and any under 50 cm⁻¹ is raised to that. Every site is taken to cover 0.2 nm², to match the calculated one, to ignore its neighbours and to trap each molecule that strikes it while it's empty. Desorption follows from that by detailed balance. “At once” marks a constant over kT/h, about 10¹³ s⁻¹, where this theory fails and no spread is given. A reaction's rate is how fast an unreacted site is converted for good, if that were its only reaction. A layer's group that leaves as a molecule counts as lost only once it's in the gas. Tunnelling, other conformers and a weakly bound molecule's free gliding are left out, so the spread isn't the whole error. These are single steps on an ideal face, and not rates of growth.", "celsius": [150, 250, 350, 450], "reactions": [{"equation": "C₅H₇O₂* + H* → Hacac", "vibrations": "calculated", "over_its_transition_state": {"log10_prefactor_per_second_at_250_C": 13.1, "arrhenius_activation_energy_eV_at_250_C": {"r²SCAN+rVV10": 1.86, "rev-vdW-DF2": 1.8, "optB88-vdW": 1.86, "HSE06-D3(BJ)": 2.36}, "log10_rate_constant_per_second": {"r²SCAN+rVV10": [-9.0, -4.8, -1.9, 0.2], "rev-vdW-DF2": [-8.3, -4.2, -1.4, 0.6], "optB88-vdW": [-9.0, -4.7, -1.9, 0.2], "HSE06-D3(BJ)": [-15.0, -9.6, -5.9, -3.3], "spread": [6.7, 5.4, 4.5, 3.9]}}, "log10_reverse_rate_constant_per_second": {"r²SCAN+rVV10": [11.5, 11.8, 12.0, 12.2], "rev-vdW-DF2": [11.8, 12.1, 12.2, 12.3], "optB88-vdW": [11.6, 11.9, 12.1, 12.2], "HSE06-D3(BJ)": [11.3, 11.7, 11.9, 12.0], "spread": [0.5, 0.4, 0.3, 0.3]}, "desorption_of_its_by_product": {"log10_prefactor_per_second_at_250_C": 18.5, "arrhenius_activation_energy_eV_at_250_C": {"r²SCAN+rVV10": 1.19, "rev-vdW-DF2": 0.9, "optB88-vdW": 1.21, "HSE06-D3(BJ)": 1.46}, "log10_rate_constant_per_second": {"r²SCAN+rVV10": [4.3, 7.1, 8.9, 10.2], "rev-vdW-DF2": [7.7, 9.8, 11.2, 12.2], "optB88-vdW": [4.0, 6.8, 8.7, 10.0], "HSE06-D3(BJ)": [1.1, 4.5, 6.7, 8.3], "spread": [6.6, 5.3, 4.5, 3.9]}}, "log10_rate_per_site_per_second": {"r²SCAN+rVV10": [-16.2, -9.6, -5.1, -1.8], "rev-vdW-DF2": [-12.4, -6.4, -2.5, 0.2], "optB88-vdW": [-16.5, -9.8, -5.3, -2.0], "HSE06-D3(BJ)": [-25.2, -16.8, -11.1, -7.1], "spread": [12.8, 10.4, 8.6, 7.3]}}]}, "run_times": ["r²SCAN+rVV10 relaxation, with the learned potential PET-MAD choosing the steps, 2 runs (153 to 168 atoms): 90 to 258 s each on 16 vCPUs (AMD EPYC).", "r²SCAN+rVV10 single point, with a search for lower electronic states, 6 runs (153 to 168 atoms): 376 to 1,091 s each on 16 vCPUs (AMD EPYC, Intel Xeon).", "search for the step's paths with the learned potential PET-MAD and D3(BJ) (168 atoms): 5,350 s on 32 vCPUs (AMD EPYC).", "r²SCAN+rVV10 search for saddles and their ends in the DFT code, with the learned potential PET-MAD choosing the steps (168 atoms): 2,575 s on 16 vCPUs (Intel Xeon).", "r²SCAN+rVV10 relaxation of a molecule in the DFT code, with the learned potential PET-MAD choosing the steps (15 atoms): 66 s on 8 vCPUs (AMD EPYC).", "r²SCAN+rVV10 single point of a molecule in the DFT code, with a search for lower electronic states (15 atoms): 104 s on 8 vCPUs (Intel Xeon).", "rev-vdW-DF2 single point of a molecule in the DFT code, with a search for lower electronic states (15 atoms): 35 s on 8 vCPUs (AMD EPYC).", "optB88-vdW single point of a molecule in the DFT code, with a search for lower electronic states (15 atoms): 38 s on 8 vCPUs (AMD EPYC).", "HSE06-D3(BJ) single point of a molecule in the DFT code, with a search for lower electronic states (15 atoms): 51 s on 8 vCPUs (AMD EPYC).", "rev-vdW-DF2 single point, with a search for lower electronic states (168 atoms): 71 s on 16 vCPUs (AMD EPYC).", "optB88-vdW single point, with a search for lower electronic states (168 atoms): 107 s on 16 vCPUs (AMD EPYC).", "HSE06-D3(BJ) single point, with a search for lower electronic states (168 atoms): 24 s on one H200.", "rev-vdW-DF2 single points on 3 structures in the DFT code, with a search for lower electronic states (168 atoms): 631 s on 16 vCPUs (AMD EPYC).", "optB88-vdW single points on 3 structures in the DFT code, with a search for lower electronic states (168 atoms): 449 s on 16 vCPUs (AMD EPYC).", "HSE06-D3(BJ) single points on 3 structures in the DFT code, with a search for lower electronic states (168 atoms): 82 s on one H200.", "r²SCAN+rVV10 force constants by finite differences in the DFT code, 7 runs (153 to 168 atoms): 101 to 1,220 s each on 16 vCPUs (AMD EPYC, Intel Xeon).", "r²SCAN+rVV10 force constants by finite differences in the DFT code (15 atoms): 620 s on 8 vCPUs (AMD EPYC)."]}